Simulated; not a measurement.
{"formula": "Co2NbTe3", "space_group": "P2_1/m", "property": "one free layer's structure and bands, and the energy to peel it off the crystal", "method": {"name": "r²SCAN+rVV10", "program": "dft", "known_error": "Layers with moments or a Hubbard U are all but untested against measurement, and in our tests of r²SCAN+rVV10 on others its exfoliation energies lay within the wide scatter of measurements for three crystals and 35% under the one measurement for a fourth, and of gapless layers only graphene has been compared, whose work function it put 0.3 eV too low."}, "notes": ["The layer's values leave out spin–orbit coupling.", "The free layer keeps the order of spins that it has within the crystal, though the crystal as a whole is antiferromagnetic, and no other was tried.", "r²SCAN can give a metal moments that the real one lacks, so the layer's may be false, and so may the bands that it has with them.", "The shortest contact between the crystal's layers is Te–Te.", "The layer was relaxed with about 14 Å of vacuum between its images, keeping its symmetry, and wasn't tested for distortions or unstable vibrations. Its cell is converged to about 0.3% by its stress, with any steps made between relaxations in fixed cells.", "The space group and the ground state are the bulk crystal's, as are the sizes of the errors in the later notes, though their warnings about the method hold for the layer too.", "The remaining notes are on the crystal's structure and ground state.", "r²SCAN+rVV10 can give a metal moments that are too large, or that the real one lacks, and can choose the wrong order.", "r²SCAN puts the magnetic metals Cr, Fe and Co too low in energy beside many of their compounds, so this crystal's energy above the hull may be too high."], "caution": "Some of these results are doubtful; see the notes after them.", "values": {"exfoliation_energy_meV_per_Å2": 23.5, "exfoliation_energy_meV_per_atom": 78, "layer_band_gap_eV": 0.0, "layer_states_at_fermi_level_per_eV_per_atom": 0.29, "layer_band_overlap_eV": 0.61, "layer_work_function_eV": 4.51, "layer_magnetic_order": "ferrimagnetic", "layer_net_moment_μB_per_formula_unit": 0.61, "layer_thickness_between_outermost_nuclei_Å": 3.82, "layer_strain_when_freed_percent": {"least": -0.6, "greatest": 0.0}, "layer_spacing_in_the_crystal_Å": 6.91, "shortest_contact_between_layers_Å": 3.88}, "structure": {"free_layer": {"layer_group_in_its_standard_setting": "p2_1/m11", "cell": {"a": 3.728, "b": 10.635, "gamma": 90.0}, "columns": ["element", "x", "y", "height_Å", "moment_within_its_sphere_μB"], "atoms": [["Co", 0.75, 0.9571, -0.683, 1.22], ["Co", 0.75, 0.5814, -0.014, -1.66], ["Co", 0.25, 0.4186, 0.014, -1.66], ["Co", 0.25, 0.0429, 0.683, 1.22], ["Nb", 0.75, 0.2019, -0.086, -0.17], ["Nb", 0.25, 0.7981, 0.086, -0.17], ["Te", 0.75, 0.7461, -1.912, 0.01], ["Te", 0.25, 0.0753, -1.893, 0.03], ["Te", 0.75, 0.4047, -1.777, 0.0], ["Te", 0.25, 0.5954, 1.777, 0.0], ["Te", 0.75, 0.9247, 1.893, 0.03], ["Te", 0.25, 0.2539, 1.912, 0.01]], "relaxed_in": "r²SCAN+rVV10"}, "bulk_crystal": {"cell": {"a": 7.565, "b": 3.751, "c": 10.252, "beta": 108.47}, "sites": [["Co", "2e", 0.0297, 0.25, 0.4285], ["Co", "2e", 0.587, 0.25, 0.0819], ["Nb", "2e", 0.2043, 0.25, 0.6988], ["Te", "2e", 0.5806, 0.25, 0.8301], ["Te", "2e", 0.7311, 0.25, 0.5016], ["Te", "2e", 0.9468, 0.25, 0.1653]], "relaxed_in": "r²SCAN+rVV10", "starting_structure": "a calculated one from the Alexandria database"}}, "ground_state": {"method": "r²SCAN+rVV10", "program": "dft", "energy_above_hull_meV_per_atom": 62, "magnetic_order": "antiferromagnetic", "kind_of_order_is_decided_in_this_method": false}, "notes_on_the_results": {"notes": ["The layer's bands overlap only slightly, and the method makes gaps too narrow, so the real layer may have one.", "The remaining notes are on the crystal's structure and ground state.", "The magnetic order is undecided, since the lowest states are too close to rank with confidence."]}, "run_times": {"this_property": ["r²SCAN+rVV10 single point, 11 runs (spin-polarised): from 33 s (12 atoms, 90 k-points, cell with vacuum) to 18 min (24 atoms, 450 k-points) on 16 vCPUs, summing to 95 min.", "r²SCAN+rVV10 relaxation in a fixed cell, 4 runs (12 atoms, 90 k-points, spin-polarised, cell with vacuum): from 34 s (6 steps) to 62 s (5 steps) on 16 vCPUs, summing to 3.2 min.", "r²SCAN+rVV10 single point with band energies, 3 runs (12 atoms, 90 k-points, spin-polarised, cell with vacuum): from 38 s (bands at 51 k-points) to 41 s (bands at 118 k-points) on 16 vCPUs, summing to 2.0 min.", "Together these used 27 vCPU-hours."]}}